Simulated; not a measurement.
{"material": "CuBe", "space_group": "Pm-3m (221)", "method": "Plane-wave PAW DFT in our DFT code, on a perfect, fully ordered crystal, which may really be disordered, or stable only at another pressure or temperature. The main method, r²SCAN, relaxed it at 0 K within its space group, and searched its primitive cell for a lower electronic or magnetic state. Its Fermi surface is in r²SCAN, PBEsol, LAK (the meta-GGA of Lebeda, Aschebrock and Kümmel) and HSE06, all from that structure and any moments, with no further search. Spin–orbit coupling is left out unless it's named. The interpolated bands were cut into sheets at a row of energies, for a thermal mean at 295 K, and Chambers's formula was summed over the electrons' semiclassical orbits on them, without magnetic breakdown. Except in any section on phonons, the scattering isn't calculated. Every state is assumed to have either the same mean free path λ or the same relaxation time, whose size then cancels from the weak-field Hall coefficient.", "definitions": "The Hall tensor R is that of E = (R B) × J, and is negative for electrons. Its mean is a third of its trace. The Hall density is 1/|eR|, from that mean, and counts the carriers only for a single round pocket. ρλ is the resistivity times an equal path, and its mean is that of the mean conductivity. The Hall mobility is the size of the mean R over the mean resistivity, so in an anisotropic metal it mixes directions. It's left out where the anisotropy is extreme, or puts it above the mobility for every choice of axes. The ballistic conductance is per area of the named plane. x lies along a, y in the plane of a and b, and z at right angles to both.", "tests": "Our tests, as shares of a Hall tensor's largest component (or of 0.5e-10 m³/C, if that is more), for assumed scattering: in the main method, finer meshes and sheets moved about 4,000 metals' tensors at 0 K by a median 0.3%, about one in 100 by over 10%, and the worst by 56%. Our own sum over the triangles stands in for the orbits where the usual sheets failed, where ρλ differs over tenfold between directions, or where the tensors at 0 and 295 K lie very far apart. In PBEsol, VASP with BoltzTraP2 repeated 131 cells of up to 8 atoms within a median 2.5% for equal paths and 5% for equal times, though a tenth were over about 20% off, and the worst 73%. The finer settings moved the mean transverse magnetoresistance at 100 T nm by a median 0.3% of itself and up to 20%, where it's over 0.001%. HSE06's k-mesh is twice as coarse as the others', and neither it nor the phonons' meshes were tested.", "lab_check": "Our Hall coefficients missed their lab check, which was fixed beforehand for equal paths. In 15 nonmagnetic compounds at room temperature, two of them silicides and none an aluminide, the main method's differed from the measured ones by a median 59%, with one sign wrong, and 5 of 14 elements' signs were wrong too. For equal times the compounds' differed by 57%, with no sign wrong. With the phonons' own scattering they differed by 39%, with no sign wrong, in the 14 that gave a value. Most of the measurements are of films or were read off figures, and three doubtful ones were left out. Other studies of three of our worst misses, which we looked for only afterwards, differ from those used by up to tenfold and lie nearer to ours, so these figures may overstate our errors up to twofold.", "series": ["Crystals in Pm-3m with 1 Be and 1 X in the primitive cell: Hall coefficients", "Crystals in Pm-3m with 1 Cu and 1 X in the primitive cell: Hall coefficients"], "with_the_phonons'_scattering": {"method": "The linearised Boltzmann equation was solved at 295 K, at each functional's own 0 K lattice and without spin–orbit coupling, with harmonic phonons and their couplings from density-functional perturbation theory. It leaves out thermal expansion, anharmonicity, defects and all other scattering. The mean free path is ρλ over the resistivity, averaged over three axes.", "by_method": {"r²SCAN": {"Hall_coefficient_1e-10_m3_C": 0.354, "resistivity_uohm_cm": 3.84, "mean_free_path_nm": 16.5, "Hall_mobility_cm2_V_s": 9.2, "cell_lengths_A": [2.673, 2.673, 2.673]}, "PBEsol": {"Hall_coefficient_1e-10_m3_C": 0.366, "resistivity_uohm_cm": 3.99, "mean_free_path_nm": 15.8, "Hall_mobility_cm2_V_s": 9.2, "cell_lengths_A": [2.663, 2.663, 2.663]}, "RPBE": {"Hall_coefficient_1e-10_m3_C": 0.325, "resistivity_uohm_cm": 4.41, "mean_free_path_nm": 14.9, "Hall_mobility_cm2_V_s": 7.4, "cell_lengths_A": [2.72, 2.72, 2.72]}}, "the_resistivity's_lab_check": "This method missed its lab check. At room temperature the main method differed from the measured phonon-limited resistivities of 10 compounds by a factor of 1.6 on average (7 too low). Studies of one compound can differ by 70%. It differed from 16 less certain values, most of which include defects' resistance, by a factor of 1.9 on average (15 too low)."}, "Hall_coefficient_at_295_K_for_assumed_scattering_1e-10_m3_C": {"r²SCAN": {"equal_mean_free_paths": 0.452, "equal_relaxation_times": 0.317}, "PBEsol": {"equal_mean_free_paths": 0.452, "equal_relaxation_times": 0.323}, "LAK": {"equal_mean_free_paths": 0.459, "equal_relaxation_times": 0.329}, "HSE06": {"equal_mean_free_paths": 0.452, "equal_relaxation_times": 0.295}}, "its_mean_for_equal_paths": {"sign": "All 4 methods with a value have it positive, though they share that assumption.", "range_across_methods_1e-10_m3_C": 0.007, "as_percent_of_their_mean_size": 1.5}, "from_that_mean": {"r²SCAN": {"sign": "as of holes", "Hall_density_1e22_per_cm3": 13.8, "Hall_density_per_atom": 1.32, "Hall_mobility_for_each_nm_of_path_cm2_V_s": 0.712}, "PBEsol": {"sign": "as of holes", "Hall_density_1e22_per_cm3": 13.8, "Hall_density_per_atom": 1.32, "Hall_mobility_for_each_nm_of_path_cm2_V_s": 0.71}, "LAK": {"sign": "as of holes", "Hall_density_1e22_per_cm3": 13.6, "Hall_density_per_atom": 1.3, "Hall_mobility_for_each_nm_of_path_cm2_V_s": 0.723}, "HSE06": {"sign": "as of holes", "Hall_density_1e22_per_cm3": 13.8, "Hall_density_per_atom": 1.32, "Hall_mobility_for_each_nm_of_path_cm2_V_s": 0.713}}, "by_band_in_r²SCAN_for_equal_paths": {"about": "The bands near the Fermi level, upwards in energy, but for those with next to no part. Two that a screw axis sticks together on a face of the zone count as one.", "bands": [{"percent_of_the_conductivity": 13.5, "part_of_the_mean_Hall_coefficient_1e-10_m3_C": 0.265}, {"percent_of_the_conductivity": 86.5, "part_of_the_mean_Hall_coefficient_1e-10_m3_C": 0.188}]}, "magnetoresistance": {"about": "The rise of the resistivity in a field, in % and to no finer than 0.001, for equal paths. It depends only on the field times the path. A mean is over fields and currents along x, y and z. These values have no lab check.", "transverse_mean": {"r²SCAN": {"100 T nm": 0.26, "1000 T nm": 9.6}, "PBEsol": {"100 T nm": 0.25, "1000 T nm": 9.5}, "LAK": {"100 T nm": 0.27, "1000 T nm": 9.5}, "HSE06": {"100 T nm": 0.26, "1000 T nm": 9.5}}, "longitudinal_mean": {"r²SCAN": {"100 T nm": 0.089, "1000 T nm": 5.0}, "PBEsol": {"100 T nm": 0.088, "1000 T nm": 4.9}, "LAK": {"100 T nm": 0.089, "1000 T nm": 5.0}, "HSE06": {"100 T nm": 0.089, "1000 T nm": 5.0}}}, "Fermi_surface": {"r²SCAN": {"rho_lambda_1e-16_ohm_m2": 6.35, "mean_speed_1e5_m_s": 12.3, "ballistic_conductance_1e15_S_m2": {"(001)": 1.14, "(110)": 1.16, "(111)": 1.23}}, "PBEsol": {"rho_lambda_1e-16_ohm_m2": 6.36, "mean_speed_1e5_m_s": 11.6, "ballistic_conductance_1e15_S_m2": {"(001)": 1.14, "(110)": 1.16, "(111)": 1.22}}, "LAK": {"rho_lambda_1e-16_ohm_m2": 6.35, "mean_speed_1e5_m_s": 12.2, "ballistic_conductance_1e15_S_m2": {"(001)": 1.14, "(110)": 1.16, "(111)": 1.22}}, "HSE06": {"rho_lambda_1e-16_ohm_m2": 6.34, "mean_speed_1e5_m_s": 14.3, "ballistic_conductance_1e15_S_m2": {"(001)": 1.15, "(110)": 1.16, "(111)": 1.23}}}, "at_0_K": {"Hall_coefficient_1e-10_m3_C": {"r²SCAN": {"equal_mean_free_paths": 0.452, "equal_relaxation_times": 0.317}}, "largest_change_of_a_component_with_finer_meshes_and_sheets_in_r²SCAN": {"equal_mean_free_paths": {"1e-10_m3_C": 0.0, "percent_of_the_largest_component": 0.1}, "equal_relaxation_times": {"1e-10_m3_C": 0.0, "percent_of_the_largest_component": 0.2}}}, "copper_calculated_likewise": {"Hall_coefficient_at_295_K_1e-10_m3_C": {"with_the_phonons'_scattering": {"r²SCAN": -0.399, "PBEsol": -0.389, "RPBE": -0.477}, "equal_mean_free_paths": {"r²SCAN": -0.357, "PBEsol": -0.358, "LAK": -0.35, "HSE06": -0.375}, "equal_relaxation_times": {"r²SCAN": -0.452, "PBEsol": -0.453, "LAK": -0.444, "HSE06": -0.472}}, "transverse_magnetoresistance_at_100_T_nm_percent": {"r²SCAN": 0.027, "PBEsol": 0.027, "LAK": 0.027, "HSE06": 0.028}}, "structure_in_r²SCAN": {"conventional_cell": {"lengths_A": [2.6728, 2.6728, 2.6728], "angles_deg": [90.0, 90.0, 90.0]}, "primitive_vectors_A": [[2.6728, 0.0, 0.0], [0.0, 2.6728, 0.0], [0.0, 0.0, 2.6728]], "fractional_sites": [["Cu", 0.0, 0.0, 0.0], ["Be", 0.5, 0.5, 0.5]]}, "run_times": ["r²SCAN relaxation of the crystal, with a search for lower electronic states, in our DFT code (2 atoms): 15 s on 32 vCPUs (Intel Xeon).", "r²SCAN Fermi sheets at 295 K, with their orbits in a magnetic field, in our DFT code (2 atoms): 45 s on 16 vCPUs (Intel Xeon).", "r²SCAN Fermi sheets at 0 K, with their orbits in a magnetic field, in our DFT code, 2 runs (2 atoms): 7 to 16 s each on 16 vCPUs (AMD EPYC, Intel Xeon).", "PBEsol Fermi sheets at 295 K, with their orbits in a magnetic field, in our DFT code (2 atoms): 40 s on 16 vCPUs (Intel Xeon).", "LAK Fermi sheets at 295 K, with their orbits in a magnetic field, in our DFT code (2 atoms): 46 s on 16 vCPUs (Intel Xeon).", "HSE06 Fermi sheets at 295 K, with their orbits in a magnetic field, in our DFT code (2 atoms): 60 s on 16 vCPUs (Intel Xeon).", "r²SCAN phonons and their Hall coefficient, in our DFT code (2 atoms): 306 s on 32 vCPUs (Intel Xeon).", "PBEsol relaxation of the crystal, with a search for lower electronic states, in our DFT code (2 atoms): 10 s on 32 vCPUs (AMD EPYC).", "PBEsol phonons and their Hall coefficient, in our DFT code (2 atoms): 171 s on 32 vCPUs (Intel Xeon).", "RPBE relaxation of the crystal, with a search for lower electronic states, in our DFT code (2 atoms): 22 s on 32 vCPUs (AMD EPYC).", "RPBE phonons and their Hall coefficient, in our DFT code (2 atoms): 252 s on 32 vCPUs (AMD EPYC 9755)."]}